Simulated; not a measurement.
{"formula": "Na2BaHfF8", "space_group": "P2/m", "property": "refractive index and optical absorption", "method": {"name": "r²SCAN by independent particles, moved to HSE06's gap, without excitons, local fields, phonons or spin–orbit coupling", "program": "dft", "known_error": "In our tests on 54 crystals with direct gaps over 1.2 eV, it missed the refractive index measured below the gap by 3% on average, while Abbe numbers were about a quarter too high, and absorption near the edge was often only half the measured."}, "notes": ["The onsets rest on HSE06's gap, which is too narrow in such halides, and leave out excitons, which lower a real edge and so take back part of that error. In our tests on five, that gap lay from 1.5 eV under the measured edge of absorption to 0.3 above it.", "The remaining notes are on the crystal's structure and ground state.", "The gap of a halide in r²SCAN is typically 25 to 35% too narrow, by our tests."], "values": {"refractive_index_at_long_wavelengths": 1.44, "electronic_permittivity": 2.09, "refractive_index_at_589_nm": 1.45, "refractive_index_at_589_nm_by_polarisation": {"at 39° from c": 1.44, "along b": 1.46, "at 39° from a": 1.46}, "birefringence_at_long_wavelengths": 0.026, "birefringence_at_589_nm": 0.027, "abbe_number": 87, "onset_of_direct_absorption_at_1_per_μm_eV": 7.95, "onset_above_band_gap_eV": 0.75, "onset_of_direct_absorption_at_10_per_μm_eV": 9.4, "direct_absorption_at_589_nm_per_μm": 0, "efficiency_of_an_ideal_solar_cell_0.5_μm_thick_by_direct_absorption_percent": 0.0}, "structure": {"cell": {"a": 4.451, "b": 7.736, "c": 5.483, "beta": 90.38}, "sites": [["Na", "2i", 0, 0.2444, 0], ["Ba", "1g", 0.5, 0, 0.5], ["Hf", "1h", 0.5, 0.5, 0.5], ["F", "2m", 0.0285, 0, 0.7586], ["F", "2n", 0.1418, 0.5, 0.7198], ["F", "4o", 0.366, 0.3049, 0.2807]], "relaxed_in": "r²SCAN", "starting_structure": "a calculated one from the Alexandria database"}, "ground_state": {"method": "r²SCAN", "program": "dft", "energy_above_hull_meV_per_atom": 107, "magnetic_order": "none"}, "notes_on_the_results": {"notes": ["Every transition is moved up by 1.36 eV, which makes the least direct gap 7.20 eV, as in HSE06. That is also its band gap.", "The transition across r²SCAN's least direct gap, at Γ, is weak: its Kane energy 2|p|²/m is 0.18 eV, as a mean over polarisations. The first transition at that point whose mean Kane energy is 1 eV or more lies 1.73 eV higher.", "Direct absorption that is under 1 per μm, but can still matter in a thick piece, begins at the least direct gap of 7.20 eV.", "Some polarisation reaches 1 per μm at 7.46 eV, and at 8.39 eV all of them do, a spread of 0.93 eV. The first polarisation lies at 11° from c and the last along b, 90° apart. In between, the strongest absorption falls back to 0.73 per μm, at 7.70 eV.", "Up to 14 eV, the mean ε₂, smoothed by 0.1 eV, has peaks of 2.5 at 10.5 eV and 1.6 at 12.3 eV."]}, "run_times": {"this_property": ["HSE06 single point with band energies (12 atoms, 45 k-points, bands at 9 k-points): 16 s on 16 vCPUs (Intel Xeon).", "r²SCAN single point with independent-particle optics (12 atoms, 90 k-points, 45-point k-mesh for the optics, 108 bands, k·p interpolation between the k-points): 96 s on 4 vCPUs (Intel Xeon).", "r²SCAN single point with independent-particle optics (12 atoms, 90 k-points, 1 k-point for the optics, 37 empty bands): 25 s on 4 vCPUs (Intel Xeon).", "Together these used 12 vCPU-minutes."]}}